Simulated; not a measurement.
{"formula": "Y2Sc2O", "space_group": "P4/mmm", "property": "electric field gradients and quadrupole couplings", "method": {"name": "r²SCAN", "program": "dft", "known_error": "In our tests on 74 crystals, 83 quadrupole couplings of various elements lay typically 10% from the measured ones, and within 25% four times in five, though small ones can be far off."}, "notes": ["The gradients are for atoms at rest. Vzz is the tensor's principal value of largest size. A coupling is the size of eQVzz/h, for the isotope's tabulated quadrupole moment Q (Stone, IAEA, INDC(NDS)-0833, 2021). A site's number counts its element's sites in the structure's order."], "caution": "Some of these results are doubtful; see the notes after them.", "values": {"sites": {"Y": {"Vzz_1e21_V_per_m2": -2.46, "asymmetry": 0.82}, "Sc1": {"Vzz_1e21_V_per_m2": -6.08, "asymmetry": 0.0, "Vzz_axis": "along c (towards a neighbouring O)", "isotope": "45Sc", "quadrupole_coupling_size_MHz": 32.3, "highest_NQR_line_MHz": 6.93}, "Sc2": {"Vzz_1e21_V_per_m2": 2.28, "asymmetry": 0.0, "Vzz_axis": "along c", "isotope": "45Sc", "quadrupole_coupling_size_MHz": 12.1, "highest_NQR_line_MHz": 2.6}, "O": {"Vzz_1e21_V_per_m2": -3.09, "asymmetry": 0.0, "isotope": "17O", "quadrupole_coupling_size_MHz": 1.91, "highest_NQR_line_MHz": 0.574}}}, "structure": {"cell": {"a": 5.084, "c": 4.229}, "sites": [["Y", "2e", 0, 0.5, 0.5], ["Sc", "1a", 0, 0, 0], ["Sc", "1c", 0.5, 0.5, 0], ["O", "1b", 0, 0, 0.5]], "relaxed_in": "r²SCAN", "starting_structure": "a calculated one from the Alexandria database"}, "ground_state": {"method": "r²SCAN", "program": "dft", "energy_above_hull_meV_per_atom": 82, "magnetic_order": "none"}, "notes_on_the_results": {"notes": ["At Y and O, a coarser mesh of k-points may change the gradient by up to a quarter, or by 0.04 × 10²¹ V/m² where it is small.", "Where the asymmetry is near 1, Vzz's sign and axis say little."]}, "run_times": {"this_property": ["r²SCAN single point with electric field gradients, 2 runs (5 atoms): 12 s (1,620 k-points) and 24 s (3,718 k-points) on 4 vCPUs (AMD EPYC)."]}}